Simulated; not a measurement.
{"fragment": "CH3C(C)C(CH2)CH3", "formula": "C6H8", "face": "CsCl-type RuSi(110)", "about": "Part of a network of reactions for the thermal atomic layer deposition of RuSi on itself. The slab was cut from the crystal at rev-vdW-DF2's lattice (a = 2.931 Å), and is 6.3 Å thick, with its lowest 50% of atoms held and Ru and Si outermost. In rev-vdW-DF2 it had the lowest surface energy of 8 endings of 5 low-index faces that aren't polar, each in its smallest cell, at chemical potentials midway between those of the film's equilibria with its two neighbouring solids. In rev-vdW-DF2's tests of this slab with Cl, CO and an adatom, a finer k-mesh than the energies' moved an energy of adsorption by up to 0.03 eV (1.5%), a wider cell (where the site was the same) by 0.02 eV (1.1%), and more held layers by 0.04 eV (2.2%), where the percentages are of those energies' mean size. The film is taken to be this form of the crystal, though it may grow in another, or be amorphous.", "method": "Plane-wave PAW DFT. rev-vdW-DF2 made the structures and vibrations, from starts that learned potentials proposed, and r²SCAN+rVV10, optB88-vdW and RPBE are single points on those structures. optB88-vdW is close kin to rev-vdW-DF2, so their agreement shows little, and RPBE has no dispersion, so it binds large fragments too weakly. A star marks what is adsorbed. Each fragment is alone in its cell on a clean face, where a film that grows is crowded and rough. Energies are electronic, with no zero-point energy unless they say so. The slab is Ru32Si32, with its lowest 32 atoms held, in a cell of 0.97 nm² by 22.5 Å, with a dipole correction. Its k-mesh is 2×2 shifted for structures and 3×3 for energies, which are extrapolated from a Gaussian smearing of 0.2 eV. Each energy had a search for lower electronic states. rev-vdW-DF2's also tested for a magnet, and the other methods have spin only where it found one. Free molecules and solids were relaxed in rev-vdW-DF2 too, in cells and meshes of their own, and each method has one cutoff for them and the slab. Atoms count as bonded within 1.22 times the sum of their covalent radii plus 0.1 Å, and hollows of different stacking aren't told apart. Wavenumbers are with the slab held still, so by the reduced mass the stretch of a bond to one of its atoms is too low, by up to about half where that atom is much the lighter.", "search": "The learned potential PET-MAD relaxed 112 starts, which were made by docking it at random sites. It then tried 96 changes to the lowest. Another learned potential relaxed 144 more starts. DFT relaxed 5 of the proposed structures.", "known_errors": ["Against 9 binding energies of H, O and small molecules on Ru, Rh and Ir, derived from measurements, the mean absolute error was 0.33 eV (29% of the mean size) in rev-vdW-DF2, 0.49 (43%) in r²SCAN+rVV10, 0.33 (29%) in optB88-vdW and 0.29 (25%) in RPBE. In rev-vdW-DF2, all of them were too strong. RPBE's error is mostly that of NH₃ and two alkanes, which it binds too weakly or not at all. In rev-vdW-DF2, 7 differences between them of over 0.2 eV (0.61 on average) were 25% off, and 100% had the right sign. So rev-vdW-DF2 missed our pass mark (0.2 eV and 25%, with differences under 50% off and 85% right in sign). Trends between faces are barely tested. No measured case had a halogen, a precursor or a large ligand, or was on Mo or a compound.", "A random 75 early fragments were searched again, about three times as hard and from another seed. In rev-vdW-DF2 that found a state over 0.1 eV lower (3% of a mean formation energy) in 6 of them, by at most 0.8 eV. The larger ones among them had had about 50 to 65 starts on PET-MAD, where later ones have 112."], "first_starts_that_became_something_else_on_PET-MAD": {"[CH3][C]1[C]2[CH2][C]12[CH3]*": 1, "CH3C(CH2)CCCH3*": 1}, "formation_energy_eV": {"reaction": "6 CH4(g) → CH3C(C)C(CH2)CH3* + 8 H2(g)", "rev-vdW-DF2": 5.39, "r²SCAN+rVV10": 6.07, "optB88-vdW": 5.32, "RPBE": 7.56, "range": "2.24 eV, 37% of their mean size (0.75 eV without RPBE)", "signs": "agree"}, "in_rev-vdW-DF2": {"bonded": "C to 2 Ru and 1 Si; C to 1 Ru (×2); C to 1 Si", "bonds_to_the_slab_Å": {"C1–Si(s)": [1.85], "C1–Ru(s)": [2.06, 2.15], "C2–Ru(s)": [2.3], "C7–Ru(s)": [2.53], "C8–Si(s)": [1.92]}, "own_bonds_Å": {"C1–C2": 1.43, "C2–C3": 1.51, "C2–C7": 1.43, "C7–C8": 1.5, "C7–C11": 1.5}, "bader_charge_e": -1.55, "bader_charges_e": {"C1": -1.03, "C2": -0.04, "C3": 0.02, "C7": -0.06, "C8": -0.59, "C11": 0.02}, "work_function_eV": {"clean": 5.14, "with_it": 4.21}, "d_band_centre_of_the_bonded_atoms_when_clean_eV": -1.33, "largest_move_of_a_slab_atom_Å": 0.61, "poses_and_their_eV_above_it_on_the_structures_mesh": [["C to 2 Ru and 1 Si; C to 1 Ru (×2); C to 1 Si", 0.0], ["C to 2 Ru and 1 Si; C to 1 Ru", 0.11], ["C to 1 Ru and 2 Si; C to 1 Ru (×2)", 0.31], ["C to 1 Ru and 2 Si; C to 1 Ru (×3)", 0.38]], "structure_Å": "C1 0.00 0.00 1.09; C2 -0.79 -0.62 2.10; C3 -0.24 -1.77 2.92; H4 -0.98 -2.56 3.11; H5 0.63 -2.23 2.44; H6 0.08 -1.37 3.90; C7 -2.09 -0.10 2.42; C8 -2.36 1.37 2.44; H9 -3.28 1.60 2.99; H10 -1.51 1.94 2.86; C11 -3.06 -0.93 3.22; H12 -3.00 -2.01 2.99; H13 -4.09 -0.60 3.02; H14 -2.87 -0.78 4.29; Si(s) 1.23 -0.88 0.03; Ru(s) -1.70 -0.71 -0.01; Ru(s) -0.05 1.69 -0.09; Si(s) -2.53 1.81 0.57"}, "run_times": ["a search for a fragment's poses with the learned potential PET-MAD (78 atoms): 353 s on 16 vCPUs (AMD EPYC).", "relaxations with a learned potential, and not DFT (78 atoms): 24 s on one shared H100.", "rev-vdW-DF2 relaxation of a slab, 6 runs (64 to 78 atoms): 22 to 624 s each on 16 vCPUs (AMD EPYC, Intel Xeon).", "rev-vdW-DF2 single point on a slab, with a search for lower electronic states, 3 runs (64 to 78 atoms): 13 to 388 s each on 16 vCPUs (AMD EPYC, Intel Xeon).", "r²SCAN+rVV10 single point on a slab, with a search for lower electronic states, 2 runs (64 to 78 atoms): 57 to 129 s each on 16 vCPUs (AMD EPYC, Intel Xeon).", "optB88-vdW single point on a slab, with a search for lower electronic states, 2 runs (64 to 78 atoms): 25 to 53 s each on 16 vCPUs (AMD EPYC).", "RPBE single point on a slab, with a search for lower electronic states, 2 runs (64 to 78 atoms): 15 to 43 s each on 16 vCPUs (AMD EPYC, Intel Xeon).", "rev-vdW-DF2 force constants of an adsorbate by finite differences in the DFT code, 3 runs (78 atoms): 278 to 374 s each on 16 vCPUs (AMD EPYC)."]}